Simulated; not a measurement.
{"formula": "YMg11Au", "space_group": "C2/m", "property": "electric field gradients and quadrupole couplings", "method": {"name": "r²SCAN", "program": "dft", "known_error": "These runs use's own PAW data, which differ from the ground state's."}, "notes": ["The gradients are for atoms at rest. Vzz is the tensor's principal value of largest size. A coupling is the size of eQVzz/h, for the isotope's tabulated quadrupole moment Q (Stone, IAEA, INDC(NDS)-0833, 2021). A site's number counts its element's sites in the structure's order.", "Spin–orbit coupling is left out, which can move the gradients at and beside Au. In our tests it moved some heavy elements' by next to nothing, and Bi's in Bi₂Se₃ by over half."], "caution": "Some of these results are doubtful; see the notes after them.", "structure": {"cell": {"a": 5.712, "b": 14.323, "c": 7.604, "beta": 110.92}, "sites": [["Y", "2a", 0, 0, 0], ["Mg", "2c", 0, 0, 0.5], ["Mg", "4e", 0.25, 0.25, 0], ["Mg", "8j", 0.0988, 0.3972, 0.2162], ["Mg", "8j", 0.1848, 0.1703, 0.3573], ["Au", "2d", 0, 0.5, 0.5]], "relaxed_in": "r²SCAN", "starting_structure": "a calculated one from the Alexandria database"}, "values": {"sites": {"Y": {"Vzz_1e21_V_per_m2": 1.62, "asymmetry": 0.91}, "Mg1": {"Vzz_1e21_V_per_m2": -0.91, "asymmetry": 0.63, "isotope": "25Mg", "quadrupole_coupling_size_MHz": 4.4, "highest_NQR_line_MHz": 1.24}, "Mg2": {"Vzz_1e21_V_per_m2": 0.74, "asymmetry": 0.67, "isotope": "25Mg", "quadrupole_coupling_size_MHz": 3.58, "highest_NQR_line_MHz": 0.999}, "Mg3": {"Vzz_1e21_V_per_m2": 0.87, "asymmetry": 0.69, "isotope": "25Mg", "quadrupole_coupling_size_MHz": 4.2, "highest_NQR_line_MHz": 1.17}, "Mg4": {"Vzz_1e21_V_per_m2": 0.45, "asymmetry": 0.42, "isotope": "25Mg", "quadrupole_coupling_size_MHz": 2.16, "highest_NQR_line_MHz": 0.626}, "Au": {"Vzz_1e21_V_per_m2": -4.87, "asymmetry": 0.53, "Vzz_axis": "at 36° to its shortest bond (to Mg)", "isotope": "197Au", "quadrupole_coupling_size_MHz": 64.5, "highest_NQR_line_MHz": 33.7}}}, "ground_state": {"method": "r²SCAN", "program": "dft", "energy_above_hull_meV_per_atom": 26, "magnetic_order": "none"}, "notes_on_the_results": {"notes": ["At Au, a coarser mesh of k-points changes the gradient by 9%.", "By Löwdin's projections in the DFT code, Au's d orbitals hold 9.81 electrons, and dxy + dx²−y² − (dxz + dyz)/2 − dz² is 0.00, with z along the axis of Vzz. These counts move charge from anions to cations, so they compare only between sites with like neighbours, and to about 0.03 electron. A positive imbalance makes Vzz more positive, but uneven p orbitals, which aren't counted, often outweigh it.", "The gradient at Au is less sure than the known error says. Those of linear gold(I) were 11 to 38% too small, and those of square-planar gold(III) up to 1.9 mm/s off, most of all where the measured one is near zero.", "At Y, Mg1, Mg2, Mg3 and Mg4, a coarser mesh of k-points may change the gradient by up to a quarter, or by 0.04 × 10²¹ V/m² where it is small.", "Where the asymmetry is near 1, Vzz's sign and axis say little."]}, "run_times": {"this_property": ["r²SCAN single point with electric field gradients (13 atoms, 756 k-points): 1.9 min on 4 vCPUs (Intel Xeon).", "r²SCAN single point with electric field gradients on a coarser k-mesh as a check (13 atoms, 375 k-points): 2.4 min on 4 vCPUs (Intel Xeon).", "r²SCAN single point (13 atoms, 375 k-points): 22 s on 16 vCPUs (AMD EPYC).", "Together these used 23 vCPU-minutes."]}}